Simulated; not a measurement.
{"formula": "Ca3Au2In3", "space_group": "P-62m", "property": "optical response and colour of a metal", "method": {"name": "r²SCAN", "program": "dft", "known_error": "In our tests on 21 metals, its reflectance near 633 nm missed the measured one by 4 percentage points in the median, but by 19 to 28 in copper, TiN and AuAl₂, and in an earlier test by 38 in VN."}, "notes": ["The spectrum is that of independent particles, without local fields or spin–orbit coupling. The free electrons' damping isn't calculated, but taken as 0.1 eV. The transitions between bands are smeared by 0.1 eV, and their lifetimes, which would smooth peaks and dips, are left out.", "A reflectance is a flat surface's at normal incidence, and the colour is that of its mirror reflection in daylight. They and ε are means over polarisations. The film is free-standing and has that mean ε, and the sunlight is AM1.5G. The sphere is far smaller than the wavelength, and a value for a range is a mean over photon energy.", "r²SCAN puts the filled d bands of Au too high, so any transitions from them begin too low, in a true metal by some tenths of an eV.", "The lowest plasmon is taken as the first energy at which ε₁ rises through zero with an ε₂ under 2, or under 5 if that zero is sharp. The strongest peak of energy loss can lie far higher."], "structure": {"cell": {"a": 7.763, "c": 3.889}, "sites": [["Ca", "3f", 0.4092, 0, 0], ["Au", "2d", "1/3", "2/3", 0.5], ["In", "3g", 0.7669, 0, 0.5]], "relaxed_in": "r²SCAN", "starting_structure": "a calculated one from the Alexandria database"}, "values": {"unscreened_plasma_energy_of_free_electrons_eV": 5.13, "least_unscreened_plasma_energy_over_polarisations_eV": 4.93, "polarisation_of_plasmon_and_onset": "along c", "lowest_plasmon_eV": 7.16, "interband_onset_eV": null, "reflectance_percent": {"450 nm": 57, "550 nm": 62, "633 nm": 69, "650 nm": 70}, "permittivity_at_633_nm": {"ε1": -13, "ε2": 15}, "interband_ε2": {"0.5 eV": 103, "0.75 eV": 49, "1 eV": 32, "1.25 eV": 19, "1.5 eV": 20, "2 eV": 13, "3 eV": 5.7, "5 eV": 3.7}, "plasmonic_quality_−ε1/ε2_at_633_nm": 0.88, "colour_CIELAB": {"L*": 84, "a*": 0, "b*": 6, "C*": 6}, "sunlight_absorbed_by_an_opaque_piece_percent": 29, "daylight_through_a_10_nm_film_percent": 32, "width_of_hyperbolic_range_eV": 0.0, "absorption_of_a_small_sphere_in_water_um2_per_um3": {"400 to 700 nm": 28, "700 to 1350 nm": 4.2}, "mean_interband_ε2_from_800_to_2500_nm": 38}, "ground_state": {"method": "r²SCAN", "program": "dft", "energy_above_hull_meV_per_atom": 47, "magnetic_order": "none"}, "notes_on_the_results": {"notes": ["The free electrons' plasma energy is 5.13 eV (4.9 across c and 5.5 along c). The plasmon is given for light polarised along c, where the crystal conducts best. That polarisation's ε₁ first rises through zero at 2.78 eV, but with an ε₂ of 4.8 that is too damped to count as a plasmon. With such a loss a zero counts only if its width is under a fifth of its energy, and this one's width is 1.33 eV. The lowest zero that is sharp, or has little loss, is the plasmon at 7.16 eV. By axis, the lowest plasmons are: none under 8 eV across c and 7.16 eV (a zero at 2.78 eV is too damped) along c.", "Up to 8 eV, the mean ε₂ of the transitions between bands has a local peak of 6.6 at 3.9 eV. For light polarised along c, the ε₂ of the transitions between bands is already over 1 at 0.3 eV, the lowest energy that is looked at, so no onset is given. A clear window, in which it stays under 1 just above the plasmon, is looked for only where the plasmon lies under 5 eV.", "At 633 nm, by axis, ε is −17 + 19i across c and −5.1 + 4.6i along c. Depending on the polarisation, it reflects 73% across c and 61% along c, a contrast of 11 points by the unrounded values.", "The absorption of a small sphere of it in water has no strong, clear peak between 0.5 and 5 eV, but rises to 128 μm² per μm³ by 5 eV. The sphere's plasmon needs ε₁ near −3.5 and a small ε₂.", "From 2.79 eV to 4.12 eV, ε₁ is negative for one polarisation and positive for another, and that is the widest of several such stretches. But to count as hyperbolic it has to be larger in size than ε₂ in both, and no such range is 0.05 eV wide. Within that stretch it comes nearest at 3.80 eV, where ε is −3.8 + 6.6i across c and 2.1 + 6.4i along c."]}, "run_times": {"this_property": ["r²SCAN single point with independent-particle optics (8 atoms, 396 k-points, 128 bands, k·p interpolation between the k-points): 92 s on 4 vCPUs (AMD EPYC)."]}}